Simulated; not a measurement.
{"formula": "ZnS", "space_group": "P3m1", "property": "relaxed structure and formation energy", "method": {"name": "r²SCAN", "program": "dft", "known_error": "On compounds other than oxides and halides in our tests, it missed measured formation enthalpies by 0.06 eV per atom and volumes by 1.6% on average. Its competing phases and elements may have used any of our builds. Put on one zero, their energies agreed within 0.13 meV per atom in nine of ten, but about one magnetic run in fifty ended in another state."}, "notes": ["A learned potential took the relaxation's first steps, and DFT finished it. No distortion of lower symmetry was looked for, except any that an order of spins or orbitals brings, so the crystal may be unstable against one.", "The hull is built from a list of measured and predicted phases of these elements, in the same method. Most of those were relaxed by a learned potential and then loosely by DFT, which in a few left the potential's cell as it was.", "A label such as Zn1 counts that element's sites, in the structure's order.", "The formation energy is relative to hcp Zn and orthorhombic S₈.", "The gap in r²SCAN is typically 20 to 30% too narrow, by our tests."], "structure": {"cell": {"a": 3.81, "c": 74.755}, "sites": [["Zn", "1a", 0, 0, 0], ["Zn", "1a", 0, 0, 0.0834], ["Zn", "1a", 0, 0, 0.1667], ["Zn", "1a", 0, 0, 0.2501], ["Zn", "1a", 0, 0, 0.3751], ["Zn", "1a", 0, 0, 0.5001], ["Zn", "1a", 0, 0, 0.6251], ["Zn", "1a", 0, 0, 0.7501], ["Zn", "1a", 0, 0, 0.8751], ["Zn", "1b", "1/3", "2/3", 0.0417], ["Zn", "1b", "1/3", "2/3", 0.2084], ["Zn", "1b", "1/3", "2/3", 0.3334], ["Zn", "1b", "1/3", "2/3", 0.4168], ["Zn", "1b", "1/3", "2/3", 0.5834], ["Zn", "1b", "1/3", "2/3", 0.6668], ["Zn", "1b", "1/3", "2/3", 0.8334], ["Zn", "1b", "1/3", "2/3", 0.9168], ["Zn", "1c", "2/3", "1/3", 0.1251], ["Zn", "1c", "2/3", "1/3", 0.2917], ["Zn", "1c", "2/3", "1/3", 0.4584], ["Zn", "1c", "2/3", "1/3", 0.5418], ["Zn", "1c", "2/3", "1/3", 0.7084], ["Zn", "1c", "2/3", "1/3", 0.7918], ["Zn", "1c", "2/3", "1/3", 0.9584], ["S", "1a", 0, 0, 0.0312], ["S", "1a", 0, 0, 0.1146], ["S", "1a", 0, 0, 0.198], ["S", "1a", 0, 0, 0.2813], ["S", "1a", 0, 0, 0.4063], ["S", "1a", 0, 0, 0.5313], ["S", "1a", 0, 0, 0.6563], ["S", "1a", 0, 0, 0.7813], ["S", "1a", 0, 0, 0.9063], ["S", "1b", "1/3", "2/3", 0.073], ["S", "1b", "1/3", "2/3", 0.2397], ["S", "1b", "1/3", "2/3", 0.3646], ["S", "1b", "1/3", "2/3", 0.448], ["S", "1b", "1/3", "2/3", 0.6146], ["S", "1b", "1/3", "2/3", 0.698], ["S", "1b", "1/3", "2/3", 0.8646], ["S", "1b", "1/3", "2/3", 0.948], ["S", "1c", "2/3", "1/3", 0.1563], ["S", "1c", "2/3", "1/3", 0.323], ["S", "1c", "2/3", "1/3", 0.4896], ["S", "1c", "2/3", "1/3", 0.573], ["S", "1c", "2/3", "1/3", 0.7396], ["S", "1c", "2/3", "1/3", 0.823], ["S", "1c", "2/3", "1/3", 0.9896]], "relaxed_in": "r²SCAN", "before_relaxation": {"source": "a calculated one from the Materials Project", "space_group": "P3m1", "cell": {"a": 3.808, "c": 74.81}, "sites": [["Zn", "1a", 0, 0, 0], ["Zn", "1a", 0, 0, 0.0834], ["Zn", "1a", 0, 0, 0.1667], ["Zn", "1a", 0, 0, 0.25], ["Zn", "1a", 0, 0, 0.375], ["Zn", "1a", 0, 0, 0.5], ["Zn", "1a", 0, 0, 0.625], ["Zn", "1a", 0, 0, 0.75], ["Zn", "1a", 0, 0, 0.875], ["Zn", "1b", "1/3", "2/3", 0.0417], ["Zn", "1b", "1/3", "2/3", 0.2084], ["Zn", "1b", "1/3", "2/3", 0.3333], ["Zn", "1b", "1/3", "2/3", 0.4167], ["Zn", "1b", "1/3", "2/3", 0.5833], ["Zn", "1b", "1/3", "2/3", 0.6667], ["Zn", "1b", "1/3", "2/3", 0.8333], ["Zn", "1b", "1/3", "2/3", 0.9167], ["Zn", "1c", "2/3", "1/3", 0.125], ["Zn", "1c", "2/3", "1/3", 0.2917], ["Zn", "1c", "2/3", "1/3", 0.4583], ["Zn", "1c", "2/3", "1/3", 0.5417], ["Zn", "1c", "2/3", "1/3", 0.7083], ["Zn", "1c", "2/3", "1/3", 0.7917], ["Zn", "1c", "2/3", "1/3", 0.9583], ["S", "1a", 0, 0, 0.0312], ["S", "1a", 0, 0, 0.1145], ["S", "1a", 0, 0, 0.1979], ["S", "1a", 0, 0, 0.2812], ["S", "1a", 0, 0, 0.4063], ["S", "1a", 0, 0, 0.5313], ["S", "1a", 0, 0, 0.6563], ["S", "1a", 0, 0, 0.7813], ["S", "1a", 0, 0, 0.9063], ["S", "1b", "1/3", "2/3", 0.0729], ["S", "1b", "1/3", "2/3", 0.2396], ["S", "1b", "1/3", "2/3", 0.3645], ["S", "1b", "1/3", "2/3", 0.4479], ["S", "1b", "1/3", "2/3", 0.6145], ["S", "1b", "1/3", "2/3", 0.6979], ["S", "1b", "1/3", "2/3", 0.8645], ["S", "1b", "1/3", "2/3", 0.9479], ["S", "1c", "2/3", "1/3", 0.1563], ["S", "1c", "2/3", "1/3", 0.3229], ["S", "1c", "2/3", "1/3", 0.4895], ["S", "1c", "2/3", "1/3", 0.5729], ["S", "1c", "2/3", "1/3", 0.7395], ["S", "1c", "2/3", "1/3", 0.8229], ["S", "1c", "2/3", "1/3", 0.9895]]}}, "values": {"formation_energy_eV_per_atom": -0.981, "energy_above_hull_meV_per_atom": 0, "cohesive_energy_eV_per_atom": 3.19, "band_gap_eV": 2.73, "gap_is_direct": true, "least_direct_gap_eV": 2.73, "density_g_per_cm3": 4.13, "volume_Å3_per_atom": 19.57, "magnetic_order": "none", "dimensions_of_bonding": 3, "is_polar": true, "nearest_neighbours_Å": {"Zn–S": 2.33}, "neighbours": {"Zn1, Zn2, Zn3, Zn4, Zn5, Zn6, Zn7, Zn8, Zn9, Zn10, Zn11, Zn12, Zn13, Zn14, Zn15, Zn16, Zn17, Zn18, Zn19, Zn20, Zn21, Zn22, Zn23 and Zn24": "4 S at 2.33 to 2.34 Å [ZnS₄ tetrahedron]", "S1, S2, S3, S4, S5, S6, S7, S8, S9, S10, S11, S12, S13, S14, S15, S16, S17, S18, S19, S20, S21, S22, S23 and S24": "4 Zn at 2.33 to 2.34 Å"}, "shortest_distances_of_other_pairs_Å": {"Zn–Zn": 3.81}, "lowest_mixture_of_other_formulas": [{"formula": "ZnS2", "space_group": "Pa-3", "share_of_atoms": 0.75, "formation_energy_eV_per_atom": -0.51, "structure_is_from": "the Materials Project"}, {"formula": "Zn", "share_of_atoms": 0.25}], "energy_above_that_mixture_meV_per_atom": -598}, "measured": ["Measured on ZnS (sphalerite, F-43m): band gap 3.6 eV (at Γ).", "Measured on ZnS (cubic, F-43m): band gap 3.8 eV (single crystal).", "Measured on ZnS (zincblende, F-43m): band gap 3.66 eV (300 K, direct).", "Measured on ZnS (zincblende, F-43m): band gap 3.7 eV (300 K).", "Measured on ZnS (phase not stated): band gap 3.6 eV (bulk).", "Measured on ZnS (β, F-43m): band gap 3.66 eV.", "Measured on ZnS (phase not stated): cohesive energy 145.8 kcal/mol (atomization energy per formula unit).", "Measured on ZnS (phase not stated): cohesive energy 3.18 eV per atom (bulk 3D crystal).", "Measured on ZnS (phase not stated): cohesive energy 3.18 eV per atom (printed per chemical bond, four bonds per atom pair).", "Measured on ZnS (wurtzite, P63mc): density 4.075 g/cm³.", "Measured on ZnS (phase not stated): density 4.079 g/cm³ (300 K).", "Measured on ZnS (phase not stated): density 4.09 g/cm³ (298 K, CVD).", "Measured on ZnS (phase not stated): formation enthalpy -202.9 kJ/mol (298 K).", "Measured on ZnS (phase not stated): formation enthalpy -1.0674 eV/atom (298.15 K).", "Measured on ZnS (phase not stated): formation enthalpy -202.9 kJ/mol, or -1.0516 eV/atom (298.16 K).", "Measured on ZnS (8-layer polytype, P63mc): volume 19.71 Å³/atom (diffraction).", "Measured on ZnS (4-layer polytype, P63mc): volume 19.81 Å³/atom (diffraction)."], "notes_on_the_results": {"notes": ["Through its 4 S, each Zn shares corners with 12 Zn (Zn–S–Zn 109 to 110°).", "Another structure of this formula, a measured one (COD 9000107) in space group F-43m, lies 1 meV per atom below the crystal, which counts as a tie, and has nearly the same volume.", "No moments survive from a start with parallel spins.", "The band gap is direct, at Γ."]}, "run_times": {"relaxation_and_ground_state": ["The learned potential PET-MAD, first guess at the structure, which DFT may not use (48 atoms): 12 s on 4 vCPUs (Intel Xeon).", "r²SCAN single point, 2 runs (48 atoms): 40 s (36 k-points, spin-polarised) and 44 s (100 k-points) on 16 vCPUs (Intel Xeon).", "r²SCAN relaxation (48 atoms, 36 k-points, 4 steps): 33 s on 16 vCPUs (Intel Xeon).", "r²SCAN single point with band energies, 2 runs (48 atoms, 36 k-points): 25 s (bands at 8 k-points) and 39 s (bands at 28 k-points) on 16 vCPUs (Intel Xeon).", "Together these used 49 vCPU-minutes."]}}